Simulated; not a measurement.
{"series": "The Au–Mg system: Hall coefficients", "what_changes": "the structure, and the share of Mg where the formulas differ", "about": "These values are gathered from the members' own records, and the series may have further members that aren't given here. A pair of members is compared in the methods that have both. The methods disagree on it if two put it in opposite orders, each by more than any stated margin, and it's otherwise too close to tell if one is within that margin. Signs are counted likewise. A percentage is null where the mean size is within the margin. Agreement between methods doesn't show that they're right.", "quantities": [{"quantity": "the mean weak-field Hall coefficient at 295 K, for equal mean free paths, in 1e-10 m³/C", "methods_and_checks": ["Plane-wave PAW DFT, on perfect crystals at zero pressure, some of which may really be disordered, or stable only at another pressure or temperature. The main method is r²SCAN. Every method takes the main one's 0 K lattice. The transport is semiclassical, and the scattering isn't calculated: all states are assumed to have equal paths. The mean is a third of the Hall tensor's trace, and is negative for electrons. Our Hall coefficients missed their lab check, which was fixed beforehand for equal paths. In 15 nonmagnetic compounds at room temperature, two of them silicides and none an aluminide, the main method's differed from the measured ones by a median 59%, with one sign wrong, and 5 of 14 elements' signs were wrong too. For equal times the compounds' differed by 57%, with no sign wrong. With the phonons' own scattering they differed by 39%, with no sign wrong, in the 14 that gave a value. Most of the measurements are of films or were read off figures, and three doubtful ones were left out. Other studies of three of our worst misses, which we looked for only afterwards, differ from those used by up to tenfold and lie nearer to ours, so these figures may overstate our errors up to twofold."], "members": [{"member": "MgAu (Pm-3m)", "r²SCAN": -0.37, "PBEsol": -0.376, "LAK": -0.387, "HSE06": -0.247, "r²SCAN with spin–orbit coupling": -0.27}, {"member": "Mg2Au (Pnma)", "note": "For a field along at least one axis, the Hall coefficient's sign depends on the scattering. In r²SCAN its bands' parts of the mean Hall coefficient for equal paths nearly cancel, so unequal scattering could change even its sign.", "r²SCAN": 0.384, "PBEsol": 0.428, "LAK": 0.394, "HSE06": 0.377, "r²SCAN with spin–orbit coupling": 0.816}, {"member": "Mg3Au (P-3c1)", "note": "In HSE06 the program warned of a possible lower state, with a gap or unpaired spins, though true metals can get that warning too. None was searched for. For a field along at least one axis, the Hall coefficient's sign depends on the scattering. In r²SCAN its bands' parts of the mean Hall coefficient for equal paths nearly cancel, so unequal scattering could change even its sign.", "r²SCAN": 0.509, "PBEsol": 0.885, "LAK": 0.207, "HSE06": 1.54, "r²SCAN with spin–orbit coupling": 1.4}, {"member": "Mg3Au (P6_3/mmc)", "note": "In HSE06 the program warned of a possible lower state, with a gap or unpaired spins, though true metals can get that warning too. None was searched for.", "r²SCAN": 2.59, "PBEsol": 2.32, "LAK": 2.47, "HSE06": 2.49, "r²SCAN with spin–orbit coupling": 2.61}, {"member": "Mg3Au (P6_3cm)", "note": "In HSE06 the program warned of a possible lower state, with a gap or unpaired spins, though true metals can get that warning too. None was searched for. For a field along at least one axis, the Hall coefficient's sign depends on the scattering. At 0 K, finer settings move r²SCAN's Hall tensor for equal paths and times by over 5% of its largest component. In r²SCAN its bands' parts of the mean Hall coefficient for equal paths nearly cancel, so unequal scattering could change even its sign. ", "r²SCAN": 0.844, "PBEsol": 1.21, "LAK": 0.441, "HSE06": 1.76, "r²SCAN with spin–orbit coupling": 1.43}], "agreement": {"margin": 0.05, "all methods": {"on_each_member's_sign": {"agree": 5, "disagree": 0}, "on_each_pair's_order": {"agree": 7, "disagree": 1, "too_close_to_tell": 2}}, "PBEsol against r²SCAN": {"on_each_member's_sign": {"agree": 5, "disagree": 0}, "on_each_pair's_order": {"agree": 10, "disagree": 0}, "mean_difference": 0.102, "mean_absolute_difference_as_percent_of_the_mean_size": 22.6, "mean_absolute_difference_in_changes_between_members_as_percent_of_their_mean_size": 26.1}, "LAK against r²SCAN": {"on_each_member's_sign": {"agree": 5, "disagree": 0}, "on_each_pair's_order": {"agree": 8, "disagree": 1, "too_close_to_tell": 1}, "mean_difference": -0.166, "mean_absolute_difference_as_percent_of_the_mean_size": 18.1, "mean_absolute_difference_in_changes_between_members_as_percent_of_their_mean_size": 17.4}, "HSE06 against r²SCAN": {"on_each_member's_sign": {"agree": 5, "disagree": 0}, "on_each_pair's_order": {"agree": 10, "disagree": 0}, "mean_difference": 0.393, "mean_absolute_difference_as_percent_of_the_mean_size": 46.3, "mean_absolute_difference_in_changes_between_members_as_percent_of_their_mean_size": 49.9}, "r²SCAN with spin–orbit coupling against r²SCAN": {"on_each_member's_sign": {"agree": 5, "disagree": 0}, "on_each_pair's_order": {"agree": 9, "disagree": 0, "too_close_to_tell": 1}, "mean_difference": 0.406, "mean_absolute_difference_as_percent_of_the_mean_size": 43.2, "mean_absolute_difference_in_changes_between_members_as_percent_of_their_mean_size": 34.9}}}, {"quantity": "the mean weak-field Hall coefficient at 295 K, for equal relaxation times, in 1e-10 m³/C", "methods_and_checks": ["Plane-wave PAW DFT, on perfect crystals at zero pressure, some of which may really be disordered, or stable only at another pressure or temperature. The main method is r²SCAN. Every method takes the main one's 0 K lattice. The transport is semiclassical, and the scattering isn't calculated: all states are assumed to have equal times. The mean is a third of the Hall tensor's trace, and is negative for electrons. Our Hall coefficients missed their lab check, which was fixed beforehand for equal paths. In 15 nonmagnetic compounds at room temperature, two of them silicides and none an aluminide, the main method's differed from the measured ones by a median 59%, with one sign wrong, and 5 of 14 elements' signs were wrong too. For equal times the compounds' differed by 57%, with no sign wrong. With the phonons' own scattering they differed by 39%, with no sign wrong, in the 14 that gave a value. Most of the measurements are of films or were read off figures, and three doubtful ones were left out. Other studies of three of our worst misses, which we looked for only afterwards, differ from those used by up to tenfold and lie nearer to ours, so these figures may overstate our errors up to twofold."], "members": [{"member": "MgAu (Pm-3m)", "r²SCAN": -0.591, "PBEsol": -0.595, "LAK": -0.616, "HSE06": -0.437, "r²SCAN with spin–orbit coupling": -0.486}, {"member": "Mg2Au (Pnma)", "note": "For a field along at least one axis, the Hall coefficient's sign depends on the scattering. In r²SCAN its bands' parts of the mean Hall coefficient for equal paths nearly cancel, so unequal scattering could change even its sign.", "r²SCAN": 0.592, "PBEsol": 0.612, "LAK": 0.568, "HSE06": 0.489, "r²SCAN with spin–orbit coupling": 0.773}, {"member": "Mg3Au (P-3c1)", "note": "In HSE06 the program warned of a possible lower state, with a gap or unpaired spins, though true metals can get that warning too. None was searched for. For a field along at least one axis, the Hall coefficient's sign depends on the scattering. In r²SCAN its bands' parts of the mean Hall coefficient for equal paths nearly cancel, so unequal scattering could change even its sign.", "r²SCAN": 1.16, "PBEsol": 1.13, "LAK": 1.08, "HSE06": 1.38, "r²SCAN with spin–orbit coupling": 1.05}, {"member": "Mg3Au (P6_3/mmc)", "note": "In HSE06 the program warned of a possible lower state, with a gap or unpaired spins, though true metals can get that warning too. None was searched for.", "r²SCAN": 2.52, "PBEsol": 2.1, "LAK": 2.37, "HSE06": 2.33, "r²SCAN with spin–orbit coupling": 1.96}, {"member": "Mg3Au (P6_3cm)", "note": "In HSE06 the program warned of a possible lower state, with a gap or unpaired spins, though true metals can get that warning too. None was searched for. For a field along at least one axis, the Hall coefficient's sign depends on the scattering. At 0 K, finer settings move r²SCAN's Hall tensor for equal paths and times by over 5% of its largest component. In r²SCAN its bands' parts of the mean Hall coefficient for equal paths nearly cancel, so unequal scattering could change even its sign. ", "r²SCAN": 1.36, "PBEsol": 1.31, "LAK": 1.28, "HSE06": 1.59, "r²SCAN with spin–orbit coupling": 0.933}], "agreement": {"margin": 0.05, "all methods": {"on_each_member's_sign": {"agree": 5, "disagree": 0}, "on_each_pair's_order": {"agree": 9, "disagree": 1}}, "PBEsol against r²SCAN": {"on_each_member's_sign": {"agree": 5, "disagree": 0}, "on_each_pair's_order": {"agree": 10, "disagree": 0}, "mean_difference": -0.0968, "mean_absolute_difference_as_percent_of_the_mean_size": 8.4, "mean_absolute_difference_in_changes_between_members_as_percent_of_their_mean_size": 13.2}, "LAK against r²SCAN": {"on_each_member's_sign": {"agree": 5, "disagree": 0}, "on_each_pair's_order": {"agree": 10, "disagree": 0}, "mean_difference": -0.0718, "mean_absolute_difference_as_percent_of_the_mean_size": 5.8, "mean_absolute_difference_in_changes_between_members_as_percent_of_their_mean_size": 4.4}, "HSE06 against r²SCAN": {"on_each_member's_sign": {"agree": 5, "disagree": 0}, "on_each_pair's_order": {"agree": 10, "disagree": 0}, "mean_difference": 0.0622, "mean_absolute_difference_as_percent_of_the_mean_size": 14.4, "mean_absolute_difference_in_changes_between_members_as_percent_of_their_mean_size": 16.6}, "r²SCAN with spin–orbit coupling against r²SCAN": {"on_each_member's_sign": {"agree": 5, "disagree": 0}, "on_each_pair's_order": {"agree": 9, "disagree": 1}, "mean_difference": -0.162, "mean_absolute_difference_as_percent_of_the_mean_size": 22.2, "mean_absolute_difference_in_changes_between_members_as_percent_of_their_mean_size": 28.8}}}, {"quantity": "the transverse magnetoresistance at 295 K, in 10 T and for a path of 10 nm, in %", "methods_and_checks": ["Plane-wave PAW DFT, on perfect crystals at zero pressure, some of which may really be disordered, or stable only at another pressure or temperature. The main method is r²SCAN. Every method takes the main one's 0 K lattice. The transport is semiclassical, and the scattering isn't calculated: all states are assumed to have equal paths. It's a mean over three axes at right angles, and has no lab check."], "members": [{"member": "MgAu (Pm-3m)", "r²SCAN": 0.55, "PBEsol": 0.55, "LAK": 0.53, "HSE06": 0.62, "r²SCAN with spin–orbit coupling": 0.54}, {"member": "Mg2Au (Pnma)", "r²SCAN": 4.0, "PBEsol": 4.1, "LAK": 4.0, "HSE06": 4.1, "r²SCAN with spin–orbit coupling": 4.5}, {"member": "Mg3Au (P-3c1)", "note": "In HSE06 the program warned of a possible lower state, with a gap or unpaired spins, though true metals can get that warning too. None was searched for.", "r²SCAN": 8.7, "PBEsol": 9.7, "LAK": 8.5, "HSE06": 9.7, "r²SCAN with spin–orbit coupling": 7.5}, {"member": "Mg3Au (P6_3/mmc)", "note": "In HSE06 the program warned of a possible lower state, with a gap or unpaired spins, though true metals can get that warning too. None was searched for.", "r²SCAN": 1.8, "PBEsol": 1.9, "LAK": 1.8, "HSE06": 1.9, "r²SCAN with spin–orbit coupling": 1.5}, {"member": "Mg3Au (P6_3cm)", "note": "In HSE06 the program warned of a possible lower state, with a gap or unpaired spins, though true metals can get that warning too. None was searched for.", "r²SCAN": 8.5, "PBEsol": 9.4, "LAK": 8.2, "HSE06": 9.4, "r²SCAN with spin–orbit coupling": 7.8}], "agreement": {"margin": 0.01, "all methods": {"on_each_member's_sign": {"agree": 5, "disagree": 0}, "on_each_pair's_order": {"agree": 9, "disagree": 1}}, "PBEsol against r²SCAN": {"on_each_member's_sign": {"agree": 5, "disagree": 0}, "on_each_pair's_order": {"agree": 10, "disagree": 0}, "mean_difference": 0.42, "mean_absolute_difference_as_percent_of_the_mean_size": 8.9, "mean_absolute_difference_in_changes_between_members_as_percent_of_their_mean_size": 12.2}, "LAK against r²SCAN": {"on_each_member's_sign": {"agree": 5, "disagree": 0}, "on_each_pair's_order": {"agree": 10, "disagree": 0}, "mean_difference": -0.104, "mean_absolute_difference_as_percent_of_the_mean_size": 2.2, "mean_absolute_difference_in_changes_between_members_as_percent_of_their_mean_size": 3.5}, "HSE06 against r²SCAN": {"on_each_member's_sign": {"agree": 5, "disagree": 0}, "on_each_pair's_order": {"agree": 10, "disagree": 0}, "mean_difference": 0.434, "mean_absolute_difference_as_percent_of_the_mean_size": 9.2, "mean_absolute_difference_in_changes_between_members_as_percent_of_their_mean_size": 11.6}, "r²SCAN with spin–orbit coupling against r²SCAN": {"on_each_member's_sign": {"agree": 5, "disagree": 0}, "on_each_pair's_order": {"agree": 9, "disagree": 1}, "mean_difference": -0.342, "mean_absolute_difference_as_percent_of_the_mean_size": 11.5, "mean_absolute_difference_in_changes_between_members_as_percent_of_their_mean_size": 17.8}}}]}